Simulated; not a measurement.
{"material": "amorphous Si₅₇C₄₃ at 2.589 g/cm³", "family": "covalent amorphous films", "design": {"base": "Si", "second": "C", "second_percent": 43, "third": null, "third_percent": 0, "fourth": null, "fourth_percent": 0, "packing": 102}, "nominal_atomic_percent": {"C": 43.0, "Si": 57.0}, "method": "One cell of this glass, which learned potentials quenched from the melt and DFT then relaxed. One cell's values scatter about the glass's. Springs hindered gas molecules from forming while it was hot, and where there is Si they also hinder any O from bonding to C or H. The density is an input. So fast a quench leaves far more dangling bonds than a real film has, and the composition may really crystallise or unmix. VASP then calculated the cells in r²SCAN+rVV10 at one k-point, without spin. A cell counts as relaxed if no force is over 0.15 eV/Å. A learned potential proposes how the ions follow a strain or a field, and directions in which it slides are pinned. That can leave one cell's modulus a fifth too high. The moduli are Voigt's averages, an upper bound. Neighbours are counted within 0.4 Å of the sum of their covalent radii but not across four-membered rings, and their means are over the atoms other than hydrogen. The mean bond length averages each kind of bond's median, and leaves out bonds to hydrogen. The formation energy is from the elements' crystals and molecules, whose runs had their own cutoff and k-meshes, with no correction. The electrons' responses are plain r²SCAN's. The spectrum is of independent electrons on a finer mesh, with the empty bands raised by HSE06's shift. The index is at 633 nm, from ε∞ in a finite field, with that spectrum's dispersion. A defect's absorption can pull a cell's index below √ε∞.", "check_against_measurements": {"summary": "Against measurements on deposited films, at their measured densities, this method's mean error, and its root-mean-square error in a change, were: Young's modulus 15% high and 31% (9 cases, and 4 with no value); index 31% high and 76% (10 cases, and 7 with no value); dielectric constant κ 4% low and 23% (13 cases, and 1 with no value). Over amorphous materials of all sorts, they were 1% high and 2% for 50 bond lengths, and 1% high and 13% for 53 coordination numbers. The index did no better than predicting no change. No formation energy or thermal conductivity was compared.", "properties": {"Young's modulus": {"bar": "missed, with an error in a change of 31%, against a bar of 22% and 143% for predicting no change", "least_change_taken_as_resolved": "37%"}, "dielectric constant κ": {"bar": "missed, with an error in a change of 23%, against a bar of 15% and 40% for predicting no change", "least_change_taken_as_resolved": "27%"}, "mean bond length": {"bar": "missed, with an error in a change of 2.7% among films, against a bar of 2% and 22% for predicting no change", "least_change_taken_as_resolved": "4%"}, "mean coordination number": {"bar": "missed, with an error in a change of 13% (15% among films), against a bar of 10% and 69% for predicting no change", "least_change_taken_as_resolved": "17%"}}, "failed": {"refractive index": "an error in a change of 76%, against a bar of 3.5% and 18% for predicting no change"}}, "atoms_in_the_cell": {"C": 43, "Si": 57}, "density_g_per_cm3": 2.589, "youngs_modulus_gpa": 209.971, "mean_coordination": 3.9, "mean_bond_length_angstrom": 1.979, "formation_energy_ev_per_atom": 0.226, "pressure_gpa": -6.336, "bulk_modulus_gpa": 104.453, "shear_modulus_gpa": 90.119, "failures": [], "structure_from_the_learned_potential": {"cubic_cell_side_angstrom": 11.074, "positions_angstrom": {"C": [[6.07, 0.84, 7.007], [5.751, 8.72, 7.464], [2.401, 8.046, 4.672], [8.597, 10.034, 6.557], [9.331, 10.245, 0.586], [9.581, 7.411, 11.036], [0.13, 8.901, 3.117], [6.193, 10.855, 1.472], [9.874, 1.967, 10.359], [1.721, 1.256, 9.417], [3.866, 8.092, 10.021], [6.852, 8.358, 10.791], [7.192, 10.963, 9.39], [10.736, 7.878, 6.127], [0.743, 3.803, 8.372], [6.793, 0.284, 4.208], [8.825, 1.869, 6.403], [0.98, 8.55, 0.317], [5.396, 8.464, 3.803], [1.551, 5.458, 5.661], [0.717, 10.67, 5.812], [0.024, 9.602, 8.722], [8.162, 8.714, 2.718], [4.582, 6.278, 5.715], [8.303, 7.19, 8.017], [3.119, 10.575, 7.862], [3.159, 9.607, 1.912], [9.637, 4.937, 6.451], [4.338, 5.372, 8.553], [11.037, 6.474, 8.683], [9.907, 6.154, 3.828], [0.293, 2.63, 5.412], [9.673, 0.343, 3.803], [2.515, 7.718, 7.68], [7.296, 6.259, 2.151], [9.732, 1.314, 7.721], [6.812, 4.401, 7.089], [3.697, 10.921, 4.719], [7.153, 2.488, 8.961], [9.058, 4.731, 9.511], [2.872, 2.104, 6.61], [0.922, 0.365, 1.234], [7.619, 7.142, 5.403]], "Si": [[7.31, 10.162, 0.002], [2.312, 0.612, 0.013], [6.879, 1.331, 2.543], [6.724, 7.676, 8.864], [7.7, 4.379, 1.86], [2.705, 9.049, 11.062], [4.248, 0.094, 1.529], [5.826, 7.716, 5.61], [6.949, 10.305, 7.594], [0.148, 6.953, 2.803], [0.597, 7.939, 7.808], [0.235, 6.791, 0.526], [4.188, 2.872, 5.358], [0.214, 0.985, 4.609], [7.312, 4.278, 9.008], [1.307, 1.616, 2.642], [1.17, 5.44, 9.673], [5.341, 0.726, 5.301], [3.336, 1.371, 8.337], [8.413, 0.337, 5.206], [2.083, 6.193, 3.881], [5.775, 1.23, 8.871], [8.249, 7.041, 3.65], [2.817, 6.879, 6.086], [10.32, 10.657, 7.263], [10.908, 3.412, 1.976], [8.528, 1.313, 9.217], [3.942, 8.926, 8.158], [10.35, 4.825, 8.109], [8.028, 7.629, 1.021], [9.618, 9.825, 2.622], [10.219, 0.792, 0.658], [1.664, 10.493, 9.013], [9.433, 4.327, 3.448], [3.644, 9.171, 3.788], [1.481, 3.494, 6.467], [10.799, 6.083, 5.535], [5.494, 6.885, 2.511], [4.309, 5.377, 4.005], [4.998, 4.893, 6.932], [0.103, 2.162, 8.955], [3.101, 6.581, 9.051], [9.234, 1.665, 2.529], [5.24, 7.46, 0.118], [7.982, 5.762, 6.644], [7.179, 2.472, 7.082], [9.414, 3.681, 0.008], [2.513, 0.177, 6.162], [10.429, 9.087, 10.604], [5.673, 5.662, 9.746], [8.863, 8.204, 6.467], [6.611, 9.76, 3.099], [0.711, 8.943, 4.935], [9.358, 6.589, 9.428], [9.711, 3.292, 5.538], [3.527, 1.34, 3.454], [1.259, 9.672, 1.852]]}}, "structure_relaxed_by_dft": {"cubic_cell_side_angstrom": 11.074, "positions_angstrom": {"C": [[6.059, 0.841, 7.004], [5.761, 8.735, 7.467], [2.386, 8.031, 4.663], [8.6, 10.039, 6.548], [9.32, 10.2, 0.567], [9.586, 7.382, 11.058], [0.12, 8.871, 3.107], [6.205, 10.892, 1.47], [9.877, 1.941, 10.348], [1.739, 1.286, 9.42], [3.882, 8.104, 10.019], [6.866, 8.359, 10.795], [7.197, 10.96, 9.382], [10.731, 7.881, 6.133], [0.767, 3.812, 8.373], [6.789, 0.317, 4.197], [8.829, 1.865, 6.392], [0.984, 8.53, 0.305], [5.395, 8.465, 3.811], [1.55, 5.459, 5.676], [0.711, 10.665, 5.812], [0.028, 9.613, 8.725], [8.146, 8.712, 2.725], [4.588, 6.273, 5.72], [8.298, 7.186, 8.032], [3.127, 10.588, 7.869], [3.163, 9.595, 1.896], [9.642, 4.941, 6.469], [4.4, 5.46, 8.523], [11.051, 6.484, 8.705], [9.9, 6.154, 3.846], [0.298, 2.643, 5.396], [9.676, 0.326, 3.783], [2.513, 7.738, 7.68], [7.288, 6.244, 2.167], [9.729, 1.33, 7.698], [6.821, 4.395, 7.101], [3.678, 10.917, 4.713], [7.147, 2.492, 8.988], [9.072, 4.715, 9.524], [2.884, 2.116, 6.594], [0.892, 0.345, 1.213], [7.622, 7.138, 5.419]], "Si": [[7.334, 10.161, 0.009], [2.302, 0.593, 0.006], [6.901, 1.371, 2.524], [6.722, 7.701, 8.874], [7.629, 4.325, 1.893], [2.722, 9.045, 0.001], [4.252, 0.096, 1.536], [5.831, 7.72, 5.627], [6.962, 10.316, 7.578], [0.145, 6.921, 2.79], [0.592, 7.952, 7.81], [0.251, 6.766, 0.52], [4.201, 2.917, 5.324], [0.215, 0.977, 4.596], [7.327, 4.279, 9.012], [1.305, 1.601, 2.628], [1.192, 5.435, 9.679], [5.326, 0.748, 5.296], [3.36, 1.381, 8.326], [8.42, 0.338, 5.187], [2.076, 6.184, 3.89], [5.789, 1.224, 8.874], [8.243, 7.043, 3.665], [2.813, 6.886, 6.093], [10.326, 10.667, 7.255], [10.883, 3.414, 1.995], [8.528, 1.308, 9.208], [3.956, 8.944, 8.151], [10.365, 4.831, 8.119], [8.027, 7.614, 1.03], [9.615, 9.808, 2.612], [10.184, 0.751, 0.643], [1.669, 10.516, 9.029], [9.411, 4.33, 3.457], [3.63, 9.163, 3.794], [1.485, 3.514, 6.462], [10.8, 6.085, 5.551], [5.485, 6.89, 2.53], [4.295, 5.363, 4.004], [5.004, 4.89, 6.926], [0.1, 2.166, 8.939], [3.092, 6.607, 9.05], [9.228, 1.655, 2.499], [5.249, 7.473, 0.13], [7.99, 5.768, 6.661], [7.179, 2.466, 7.084], [9.405, 3.637, 0.01], [2.502, 0.169, 6.162], [10.426, 9.062, 10.592], [5.693, 5.681, 9.772], [8.864, 8.205, 6.473], [6.607, 9.772, 3.106], [0.7, 8.932, 4.931], [9.362, 6.579, 9.444], [9.706, 3.307, 5.538], [3.504, 1.353, 3.447], [1.235, 9.654, 1.835]]}}, "run_times": ["melt and quenches on learned NEPs in LAMMPS, and an anneal on PET-MAD-S 1.6, 6 runs (100 atoms): 5,295 to 6,108 s each on 4 vCPUs (AMD EPYC).", "r²SCAN+rVV10 relaxation in VASP, 6 runs (100 atoms): 341 to 854 s each on 16 vCPUs (AMD EPYC, Intel Xeon).", "r²SCAN response to a field in VASP, 4 runs (100 atoms): 1,014 to 1,729 s each on 16 vCPUs (AMD EPYC, Intel Xeon).", "r²SCAN+rVV10 force constants in VASP, 4 runs (100 atoms): 420 to 529 s each on 16 vCPUs (AMD EPYC, Intel Xeon).", "r²SCAN+rVV10 elastic constants in VASP, 6 runs (100 atoms): 495 to 955 s each on 16 vCPUs (AMD EPYC, Intel Xeon).", "HSE06 levels in VASP, 4 runs (100 atoms): 73 to 148 s each on 16 vCPUs (AMD EPYC, Intel Xeon).", "r²SCAN optical spectrum in VASP, 4 runs (100 atoms): 241 to 380 s each on 16 vCPUs (AMD EPYC, Intel Xeon)."]}